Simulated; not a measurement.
{"formula": "Tl2CuNbS4", "space_group": "Fddd", "property": "electric field gradients and quadrupole couplings", "method": {"name": "r²SCAN+rVV10", "program": "dft", "known_error": "In our tests on 74 crystals, 83 quadrupole couplings of various elements lay typically 10% from the measured ones, and within 25% four times in five, though small ones can be far off."}, "notes": ["The gradients are for atoms at rest. Vzz is the tensor's principal value of largest size. A coupling is the size of eQVzz/h, for the isotope's tabulated quadrupole moment Q (Stone, IAEA, INDC(NDS)-0833, 2021).", "Spin–orbit coupling is left out, which can move the gradients at and beside Tl. In our tests it moved some heavy elements' by next to nothing, and Bi's in Bi₂Se₃ by over half.", "We haven't compared a gradient at Tl with measurement, so the known error doesn't cover it.", "The remaining notes are on the crystal's structure and ground state.", "r²SCAN+rVV10 puts Cu's and Ag's filled d levels too high, so such a compound's gap is typically 0.6 to 1.1 eV too narrow, and can close."], "structure": {"origin_choice": 2, "cell": {"a": 5.549, "b": 12.903, "c": 22.633}, "sites": [["Tl", "16g", 0.125, 0.125, 0.447], ["Cu", "8a", 0.125, 0.125, 0.125], ["Nb", "8b", 0.125, 0.125, 0.625], ["S", "32h", 0.1191, 0.274, 0.9324]], "relaxed_in": "r²SCAN+rVV10", "starting_structure": "a calculated one, made by putting other elements into a structure from the Materials Project or the Crystallography Open Database and relaxing it with the learned potential PET-OMat"}, "values": {"sites": {"Tl": {"Vzz_1e21_V_per_m2": 3.01, "asymmetry": 0.29}, "Cu": {"Vzz_1e21_V_per_m2": -1.41, "asymmetry": 0.76, "Vzz_axis": "along a", "isotope": "63Cu", "quadrupole_coupling_size_MHz": 7.48, "highest_NQR_line_MHz": 4.08}, "Nb": {"Vzz_1e21_V_per_m2": -4.83, "asymmetry": 0.31, "isotope": "93Nb", "quadrupole_coupling_size_MHz": 37.4, "highest_NQR_line_MHz": 6.18}, "S": {"Vzz_1e21_V_per_m2": 4.58, "asymmetry": 0.25, "isotope": "33S", "quadrupole_coupling_size_MHz": 7.69, "highest_NQR_line_MHz": 3.88}}}, "ground_state": {"method": "r²SCAN+rVV10", "program": "dft", "energy_above_hull_meV_per_atom": 7, "magnetic_order": "none"}, "notes_on_the_results": {"notes": ["By Löwdin's projections, Cu's d orbitals hold 9.70 electrons, and dxy + dx²−y² − (dxz + dyz)/2 − dz² is +0.04, with z along the axis of Vzz. These counts move charge from anions to cations, so they compare only between sites with like neighbours, and to about 0.03 electron. A positive imbalance makes Vzz more positive, but uneven p orbitals, which aren't counted, often outweigh it."]}, "run_times": {"this_property": ["r²SCAN+rVV10 single point with electric field gradients (16 atoms, 160 k-points): 18 s on 16 vCPUs (AMD EPYC).", "r²SCAN+rVV10 single point (16 atoms, 160 k-points): 19 s on 16 vCPUs (Intel Xeon).", "Together these used 9.9 vCPU-minutes."]}}